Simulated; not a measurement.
{"formula": "CaMg2S3", "space_group": "P-3m1", "property": "spin–orbit splittings at the band edges", "method": {"name": "r²SCAN with spin–orbit coupling", "program": "dft", "known_error": "In our tests on 11 semiconductors with no atom heavier than tellurium, r²SCAN's split-off energies were typically 5% under the measured ones (in Carrier and Wei, arXiv:cond-mat/0403409), while its gaps are usually too narrow, and its spin splittings have had only one test against measurement (Sakano et al., arXiv:1205.3005)."}, "notes": ["The bands, and so the gap, were made self-consistent with spin–orbit coupling, with no atom moved.", "The crystal has an inversion, which with time reversal keeps every level twofold, so no band's spins are split.", "The remaining notes are on the crystal's structure and ground state.", "The gap in r²SCAN is typically 20 to 30% too narrow, by our tests."], "structure": {"cell": {"a": 3.796, "c": 9.31}, "sites": [["Ca", "1a", 0, 0, 0], ["Mg", "2d", "1/3", "2/3", 0.3408], ["S", "1b", 0, 0, 0.5], ["S", "2d", "1/3", "2/3", 0.815]], "relaxed_in": "r²SCAN", "starting_structure": "a calculated one from the Open Quantum Materials Database"}, "values": {"r²SCAN_gap_without_the_coupling_eV": 3.28, "r²SCAN_gap_with_the_coupling_eV": 3.27, "valence_top_at": "Γ", "conduction_bottom_at": "M", "valence_split_off_energy_eV": 0.09, "valence_spin_splitting_meV": 0, "valence_spin_splitting_coefficient_α_eV_Å": 0, "conduction_spin_splitting_meV": 0, "conduction_spin_splitting_coefficient_α_eV_Å": 0}, "ground_state": {"method": "r²SCAN", "program": "dft", "energy_above_hull_meV_per_atom": 28, "magnetic_order": "none"}, "notes_on_the_results": {"notes": ["Without the coupling, the valence edge at Γ has three levels within 105 meV. With it, the second pair of levels there lies 87 meV lower than the first, and the third 159 meV lower. That fits one threefold level which the crystal field has split, with a split-off energy of 90 meV, though the levels' orbitals weren't examined.", "Without the coupling, the conduction edge isn't a threefold level that lies clear of the other bands, so it gets no split-off energy."]}, "run_times": {"this_property": ["r²SCAN+SOC single point with band energies (6 atoms, 72 k-points, with a search for the band edges over many further k-points): 6 s on 16 vCPUs (AMD EPYC)."]}}